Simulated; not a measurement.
{"series": "Co(acac)3* → Co(CH3C(O)CHC(CH2)O)(acac)2* + H* (acac is acetylacetonate, C5H7O2) on CoSi(100)", "what_changes": "the layer that covers the face", "about": "These values are gathered from the members' own records, and the series may have further members that aren't given here. A pair of members is compared in the methods that have both. The methods disagree on it if two put it in opposite orders, each by more than any stated margin, and it's otherwise too close to tell if one is within that margin. Signs are counted likewise. A percentage is null where the mean size is within the margin. Agreement between methods doesn't show that they're right.", "quantities": [{"quantity": "the top above the free molecule, in eV", "methods_and_checks": ["Plane-wave PAW DFT. rev-vdW-DF2 made the structures and vibrations, from starts that learned potentials proposed, and r²SCAN+rVV10, optB88-vdW and RPBE are single points on those structures. optB88-vdW is close kin to rev-vdW-DF2, so their agreement shows little. RPBE has no dispersion, so it binds large fragments too weakly, to the slab and to each other. A star marks what is adsorbed. Energies are electronic, with no zero-point energy unless they say so. PET-MAD ran with D3 dispersion. A covered cell keeps its whole layer, and no barrier to getting through that is counted. Against 15 barriers of small molecules on Ru, Rh, Ir and NiAl, derived from measurements (three are those of functionals that match molecular beams, one of them RPBE), the mean absolute error was 0.41 eV (46% of the mean size) in rev-vdW-DF2, 0.50 (55%) in r²SCAN+rVV10, 0.35 (39%) in optB88-vdW and 0.16 (18%) in RPBE. On average rev-vdW-DF2 put the 7 from the gas 0.56 eV (77%) too low, the 5 splittings on the surface 0.29 eV (31%) too low and the 3 recombinations 0.28 eV (22%) too high. In rev-vdW-DF2, 29 differences between them of over 0.2 eV (0.87 on average) were 58% off, and 86% had the right sign. So rev-vdW-DF2 missed our pass mark (0.2 eV and 25%, with differences under 50% off and 85% right in sign). RPBE met it. Trends between faces are barely tested. No measured case had a halogen, a precursor or a large ligand, or was on Mo or a silicide. That check is of clean faces. Among spectators only two values were checked, water's binding among O on Ru and CO's barrier to burning among O on Rh (with 0.44 of a layer, against the measured 0.5), and the mean absolute error was 0.18 eV (20% of the mean size) in rev-vdW-DF2, 0.33 (37%) in r²SCAN+rVV10, 0.18 (21%) in optB88-vdW and 0.27 (30%) in RPBE. These are too few for a pass."], "members": [{"member": "none", "rev-vdW-DF2": -1.43, "r²SCAN+rVV10": -1.83, "optB88-vdW": -1.5, "RPBE": 1.8}, {"member": "acac*, 2 in the cell, or 1.3 a nm² (acac is acetylacetonate, C5H7O2)", "note": "Its own record lists doubts.", "rev-vdW-DF2": -0.1, "r²SCAN+rVV10": -0.5, "optB88-vdW": -0.35, "RPBE": 3.78}, {"member": "N(CH3)2*, 3 in the cell, or 1.9 a nm²", "note": "Its own record lists doubts.", "rev-vdW-DF2": -0.6, "r²SCAN+rVV10": -0.85, "optB88-vdW": -0.77, "RPBE": 3.18}, {"member": "CH3*, 4 in the cell, or 2.6 a nm²", "note": "Its own record lists doubts.", "rev-vdW-DF2": -1.2, "r²SCAN+rVV10": -1.6, "optB88-vdW": -1.32, "RPBE": 2.41}, {"member": "I*, 6 in the cell, or 3.8 a nm²", "note": "Its own record lists doubts.", "rev-vdW-DF2": -0.14, "r²SCAN+rVV10": -0.49, "optB88-vdW": -0.31, "RPBE": 3.75}, {"member": "Cl*, 8 in the cell, or 5.1 a nm²", "note": "Its own record lists doubts.", "rev-vdW-DF2": 1.06, "r²SCAN+rVV10": 0.78, "optB88-vdW": 0.81, "RPBE": 5.47}, {"member": "H*, 16 in the cell, or 10.2 a nm²", "rev-vdW-DF2": 0.38, "r²SCAN+rVV10": 0.15, "optB88-vdW": 0.38, "RPBE": 3.88}, {"member": "Si*, 22 in the cell, or 14.1 a nm²", "note": "Its own record lists doubts.", "rev-vdW-DF2": 0.26, "r²SCAN+rVV10": 0.27, "optB88-vdW": -0.06, "RPBE": 2.59}, {"member": "Co*, 32 in the cell, or 20.5 a nm²", "note": "Its own record lists doubts.", "rev-vdW-DF2": -2.7, "optB88-vdW": -2.69, "RPBE": 1.46}]}]}